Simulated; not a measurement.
{"formula": "InAs", "space_group": "F-43m", "property": "the optical frequencies, with the atoms that move in each", "method": {"name": "lattice dynamics at Γ, starting from the crystal as relaxed in revPBE+D3", "program": "our DFT code", "run_in": "revPBE+D3", "as_run": ["Our DFT code calculated the vibrations at Γ by perturbation theory in revPBE+D3, for the relaxed crystal."], "in_general": "The harmonic frequencies at the zone centre of the primitive cell are calculated in the ground state's own method and magnetic order, for a metal or an insulator. They leave out the longitudinal shift, anharmonicity and the rest of the zone, so they can't show that a crystal is stable. Against 15 or more crystals' measurements, r²SCAN's and HSE06's highest frequency was typically 2 or 3% off, more if soft. Our DFT code gives the force constants, or VASP the forces on displaced atoms, from which our own scripts take them. The scripts impose the crystal's symmetry and the acoustic sum rule, and find the modes."}, "notes": ["Our DFT code calculated the vibrations at Γ by perturbation theory in revPBE+D3, for the relaxed crystal."], "structure": {"cell": {"a": 6.088}, "sites": [["In", "4a", 0, 0, 0], ["As", "4c", 0.25, 0.25, 0.25]], "relaxed_in": "revPBE+D3", "starting_structure": "a measured one from the Crystallography Open Database"}, "values": {"lowest_optical_vibration_at_Γ_in_cm⁻¹": 213, "highest_vibration_at_Γ_without_the_longitudinal_shift_in_cm⁻¹": 213}, "notes_on_the_results": {"notes": ["Optical vibrations at Γ in cm⁻¹: 213 (×3). Its kinetic energy is 61% As and 39% In.", "Each element's frequency in cm⁻¹, if one of its atoms moved in every primitive cell, all in step, with the other atoms held, as a root mean square over sites and directions: In 134 and As 166. The root mean square of all the frequencies at Γ, with the three acoustic ones as zero, is 151 cm⁻¹."]}, "run_times": {"this_calculation": ["Our DFT code, revPBE+D3 DFPT Γ-point phonons with their ground state (2 atoms, 15×15×15 k-mesh): 34 s on 4 vCPUs (Intel Xeon)."]}}